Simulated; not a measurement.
{"formula": "CoRh3Pt", "space_group": "Cmcm", "property": "altermagnetism and spin splitting", "method": {"name": "r²SCAN", "program": "dft", "known_error": "Its classing of a given order agreed with a second analysis for all 137 antiferromagnets in our tests, so it is as sure as the calculated order and structure."}, "notes": ["The values leave out spin–orbit coupling.", "The remaining notes are on the crystal's structure and ground state.", "r²SCAN puts the magnetic metals Cr, Fe and Co too low in energy beside many of their compounds, so one that has been made can seem unstable, most of all where that element is among its competing phases.", "The magnetic orders were compared without spin–orbit coupling, which is strong on Rh, and can change which is lowest.", "r²SCAN can give a metal moments that are too large, or that the real one lacks, and can choose the wrong order."], "values": {"is_altermagnet": false, "largest_spin_moment_within_a_sphere_μB": 2.23}, "structure": {"cell": {"a": 3.816, "b": 18.654, "c": 3.824}, "sites": [["Co", "4c", 0, 0.2502, 0.25], ["Rh", "4c", 0, 0.0523, 0.25], ["Rh", "4c", 0, 0.6572, 0.25], ["Rh", "4c", 0, 0.8423, 0.25], ["Pt", "4c", 0, 0.4472, 0.25]], "relaxed_in": "r²SCAN", "starting_structure": "a calculated one from the Alexandria database"}, "ground_state": {"method": "r²SCAN", "program": "dft", "energy_above_hull_meV_per_atom": 52, "magnetic_order": "antiferromagnetic"}, "notes_on_the_results": {"notes": ["In the calculated order, spins are parallel out to 8.54 Å, and opposed in all of the Co–Co pairs at 9.52 Å and in none at 9.73 Å. The real crystal's pattern can be another.", "It isn't an altermagnet, since a translation takes one spin's atoms to the other's, which makes the two spins' bands the same at every k-point. None of the orders that were searched is one."]}}